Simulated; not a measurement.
{"formula": "La3Pt13B2", "space_group": "P6/mmm", "property": "electric field gradients and quadrupole couplings", "method": {"name": "r²SCAN", "program": "dft", "known_error": "These runs use's own PAW data, which differ from the ground state's."}, "notes": ["The gradients are for atoms at rest. Vzz is the tensor's principal value of largest size. A coupling is the size of eQVzz/h, for the isotope's tabulated quadrupole moment Q (Stone, IAEA, INDC(NDS)-0833, 2021). A site's number counts its element's sites in the structure's order.", "Spin–orbit coupling is left out, which can move the gradients at and beside Pt. In our tests it moved some heavy elements' by next to nothing, and Bi's in Bi₂Se₃ by over half."], "caution": "Some of these results are doubtful; see the notes after them.", "structure": {"cell": {"a": 5.474, "c": 12.076}, "sites": [["La", "1a", 0, 0, 0], ["La", "2e", 0, 0, 0.3298], ["Pt", "3g", 0.5, 0, 0.5], ["Pt", "4h", "1/3", "2/3", 0.3169], ["Pt", "6i", 0.5, 0, 0.1274], ["B", "2c", "1/3", "2/3", 0]], "relaxed_in": "r²SCAN", "starting_structure": "a guess, made by putting other elements into another crystal's structure, and relaxing or resizing it with learned potentials"}, "values": {"sites": {"La1": {"Vzz_1e21_V_per_m2": 16.5, "asymmetry": 0.0, "isotope": "139La", "quadrupole_coupling_size_MHz": 82.2, "highest_NQR_line_MHz": 17.6}, "La2": {"Vzz_1e21_V_per_m2": 16.9, "asymmetry": 0.0, "isotope": "139La", "quadrupole_coupling_size_MHz": 84.2, "highest_NQR_line_MHz": 18.0}, "Pt1": {"Vzz_1e21_V_per_m2": 19.6, "asymmetry": 0.87, "Vzz_axis": "at right angles to c"}, "Pt2": {"Vzz_1e21_V_per_m2": -16.6, "asymmetry": 0.0, "Vzz_axis": "along c"}, "Pt3": {"Vzz_1e21_V_per_m2": -20.7, "asymmetry": 0.78, "Vzz_axis": "at right angles to c"}, "B": {"Vzz_1e21_V_per_m2": -0.3, "asymmetry": 0.0, "isotope": "11B", "quadrupole_coupling_size_MHz": 0.295, "highest_NQR_line_MHz": 0.147}}}, "ground_state": {"method": "r²SCAN", "program": "dft", "energy_above_hull_meV_per_atom": 19, "magnetic_order": "none"}, "notes_on_the_results": {"notes": ["By Löwdin's projections in the DFT code, Pt1's d orbitals hold 8.95 electrons, and dxy + dx²−y² − (dxz + dyz)/2 − dz² is −0.15, with z along the axis of Vzz; Pt2's d orbitals hold 9.02 electrons, and dxy + dx²−y² − (dxz + dyz)/2 − dz² is +0.18, with z along the axis of Vzz; Pt3's d orbitals hold 8.87 electrons, and dxy + dx²−y² − (dxz + dyz)/2 − dz² is +0.14, with z along the axis of Vzz. These counts move charge from anions to cations, so they compare only between sites with like neighbours, and to about 0.03 electron. A positive imbalance makes Vzz more positive, but uneven p orbitals, which aren't counted, often outweigh it.", "The gradient at Pt1, Pt2 and Pt3 is what is left of large parts that cancel.", "At La1, La2 and B, a coarser mesh of k-points may change the gradient by up to a quarter, or by 0.04 × 10²¹ V/m² where it is small.", "We haven't compared a gradient at Pt1, Pt2 and Pt3 with measurement, so the known error doesn't cover it.", "Where the asymmetry is near 1, Vzz's sign and axis say little."]}, "run_times": {"this_property": ["r²SCAN single point with electric field gradients (18 atoms, 864 k-points): 85 s on 4 vCPUs (Intel Xeon).", "r²SCAN single point with electric field gradients on a coarser k-mesh as a check (18 atoms, 324 k-points): 55 s on 4 vCPUs (Intel Xeon).", "r²SCAN single point (18 atoms, 324 k-points): 36 s on 4 vCPUs (AMD EPYC).", "Together these used 12 vCPU-minutes."]}}